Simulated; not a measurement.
{"formula": "LaCoRh2Ga4", "space_group": "R-3m", "property": "relaxed structure and formation energy", "method": {"name": "r²SCAN", "program": "dft", "known_error": "On magnetic metals in our tests, it missed measured formation enthalpies by 0.08 eV per atom and volumes by 2% on average. Its competing phases and elements may have used any of our builds. Put on one zero, their energies agreed within 0.13 meV per atom in nine of ten, but about one magnetic run in fifty ended in another state."}, "notes": ["A learned potential took the relaxation's first steps, and DFT finished it. No distortion of lower symmetry was looked for, except any that an order of spins or orbitals brings, so the crystal may be unstable against one.", "The hull is built from a list of measured and predicted phases of these elements, in the same method. Most of those were relaxed by a learned potential and then loosely by DFT, which in a few left the potential's cell as it was.", "In our tests the cohesive energies of 22 transition metals missed by 0.4 eV per atom on average, and a compound carries its elements' errors in proportion.", "The states at the Fermi level are averaged over about 0.1 eV.", "A label such as Ga1 counts that element's sites, in the structure's order.", "Our list of phases has no other structure of this formula, so none was compared.", "r²SCAN puts the magnetic metals Cr, Fe and Co too low in energy beside many of their compounds, so one that has been made can seem unstable, most of all where that element is among its competing phases. In our tests, the formation energies of CoSb, Co₂P, Zr₂Co, HfCo₂, FeGe, FeSi and Cr₃Si lay about 0.1 to 0.2 eV per atom above measured ones, but those of Pt's alloys with Cr or Fe (CrPt₃, FePt, FePt₃ and Fe₃Pt) lay about as far below.", "r²SCAN can give a metal moments that are too large, or that the real one lacks, and can choose the wrong order."], "caution": "Some of these results are doubtful; see the notes after them.", "structure": {"cell": {"a": 4.185, "c": 26.745}, "sites": [["La", "3a", 0, 0, 0], ["Co", "3b", 0, 0, 0.5], ["Rh", "6c", 0, 0, 0.2294], ["Ga", "6c", 0, 0, 0.1342], ["Ga", "6c", 0, 0, 0.4075]], "relaxed_in": "r²SCAN", "before_relaxation": {"source": "a calculated one from the Alexandria database", "space_group": "R-3m", "cell": {"a": 4.22, "c": 26.672}, "sites": [["La", "3a", 0, 0, 0], ["Co", "3b", 0, 0, 0.5], ["Rh", "6c", 0, 0, 0.2303], ["Ga", "6c", 0, 0, 0.1341], ["Ga", "6c", 0, 0, 0.4062]]}}, "values": {"formation_energy_eV_per_atom": -0.619, "energy_above_hull_meV_per_atom": 75, "cohesive_energy_eV_per_atom": 4.48, "band_gap_eV": 0.0, "states_at_fermi_level_per_eV_per_atom": 0.43, "unenhanced_sommerfeld_coefficient_mJ_per_K2_per_mol_of_atoms": 1.01, "density_g_per_cm3": 8.38, "volume_Å3_per_atom": 16.9, "magnetic_order": "antiferromagnetic", "kind_of_order_is_decided_in_this_method": true, "net_moment_μB_per_formula_unit": 0.0, "dimensions_of_bonding": 3, "is_polar": false, "nearest_neighbours_Å": {"Co–Ga": 2.47, "Rh–Ga": 2.54, "La–Ga": 3.13}, "neighbours": {"La": "6 Ga at 3.13 Å", "Co": "8 Ga (2 at 2.47 and 6 at 2.57 Å) and 6 Rh at 2.94 Å", "Rh": "7 Ga (4 at 2.54 and 3 at 2.55 Å) and 3 Co at 2.94 Å", "Ga1": "4 Rh (1 at 2.54 and 3 at 2.55 Å), 3 Co at 2.57 Å and 6 Ga (3 at 2.90 and 3 at 2.97 Å)", "Ga2": "1 Co at 2.47 Å, 3 Rh at 2.54 Å, 3 Ga at 2.90 Å and 3 La at 3.13 Å"}, "shortest_distances_of_other_pairs_Å": {"La–Rh": 3.68}, "lowest_mixture_of_other_formulas": [{"formula": "LaRhGa3", "space_group": "Cmcm", "share_of_atoms": 0.625, "formation_energy_eV_per_atom": -0.82, "structure_is_from": "OQMD"}, {"formula": "RhGa", "space_group": "Pm-3m", "share_of_atoms": 0.25, "formation_energy_eV_per_atom": -0.727, "structure_is_from": "the Materials Project"}, {"formula": "Co", "share_of_atoms": 0.125}], "energy_above_that_mixture_meV_per_atom": 75}, "notes_on_the_results": {"notes": ["The formation energy is relative to double hcp La, ferromagnetic fcc Co (lower in r²SCAN than its usual form), fcc Rh and α-Ga.", "A non-collinear magnetic order, of which none was calculated, is likely to be lower."]}, "run_times": {"relaxation_and_ground_state": ["The learned potential PET-OMat, first guess at the structure, which DFT may not use (8 atoms): 9 s on 4 vCPUs (AMD EPYC).", "r²SCAN single point, 9 runs (8 atoms): from 10 s (338 k-points, light settings) to 23 s (512 k-points, spin-polarised, light settings) on 4 vCPUs (AMD EPYC), summing to 2.4 min.", "r²SCAN single point, 9 runs (spin-polarised): from 12 s (16 atoms, 169 k-points, light settings) to 71 s (32 atoms, 200 k-points) on 16 vCPUs (AMD EPYC), summing to 5.8 min.", "r²SCAN relaxation, 5 runs: from 9 s (8 atoms, 338 k-points, 5 steps) to 55 s (32 atoms, 75 k-points, spin-polarised, 5 steps) on 16 vCPUs (AMD EPYC), summing to 2.1 min.", "r²SCAN single point with band energies (32 atoms, 200 k-points, bands at 129 k-points, spin-polarised): 4.8 min on 16 vCPUs (AMD EPYC).", "Together these used 3.5 vCPU-hours."]}}